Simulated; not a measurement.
{"title": "The resistivity that dilute W adds to Mo3Si", "method": "Plane-wave PAW DFT in our DFT code, at 570 eV with a Fermi–Dirac smearing of 0.1 eV. In a small cell of 64 sites, r²SCAN relaxed each defect from one or more shaken starts with no symmetry, and the lowest end was searched for lower electronic and magnetic states in each functional but LAK, which is run without spin, and only where r²SCAN finds no moment. A moment that gains under 0.01 eV is dropped. That form, and up to two within 0.2 eV of it, were then relaxed with their symmetry held in a large cell of 216 sites at the crystal's own lattice, which chose between them. The resistivity is that of a lone defect in the infinite metal, to all orders in the large cell's self-consistent potential (on 3×3×3 k-points), and is averaged over its equivalent sites and orientations. One at.% is one defect for each 100 of the crystal's atoms. PBEsol, RPBE and LAK take the same structure, scaled to their own volume of the crystal. It's the cold, dilute limit, with no phonons, clusters or Kondo effect, and with no spin–orbit coupling unless that is named.", "our tests": "In our r²SCAN tests on about ten symmetric defects in six good metals, a denser mesh or a smearing of 0.04 eV changed the resistivity by at most 2%, and a cell of half the size by at most 4% (or 5% for one very weak scatterer). On 28 impurities' places, about twice as many fresh starts of the same kinds found nothing lower by more than about 0.01 eV, but other kinds of start often did. The functionals' spread is no bound on the error. Where H, B, C, N, O, F, P, S, Cl or Ar stands for a host atom, it was also searched from farther off that site. That found a lower form or pair at about one site in five, as their records say. Other guests had that search only in a few roomy hosts. About 600 of the searched sites also had a wider search in VASP, which led to a still lower form or pair at about 4% of them, so some of the rest probably have one too.", "lab check": "This method passed its lab check on elemental metals. The main method differed from the measured residual resistivities of 67 solutes and vacancies, in 12 elemental metals, by 30% on average, where our limit for passing is 35%. The 6 vacancies were off by a factor of 1.6 on average (5 too high), and the 12 solutes in cobalt by a factor of 1.6 on average (11 too low). The worst was a magnetic solute, too low by a factor of 4.9 in r²SCAN, but within a quarter in three other functionals. The main method differed from 6 less certain values, among them Ru's only two, by a factor of 2.3 on average. We found no measurement for Rh, Ir or a compound.", "host": {"formula": "Mo3Si", "structure": "A15", "space group": "Pm-3n (223)", "a, b and c in r²SCAN, Å": [4.884, 4.884, 4.884]}, "defects": [{"defect": "W on the Si site", "the added resistivity in the dilute limit, in µΩ·cm per at.%, as a mean over directions": {"r²SCAN": 20.4, "PBEsol": 21.6, "RPBE": 21.0, "LAK": 18.6}, "the methods' range, as % of their mean": 15, "that resistivity from the small cell, in r²SCAN": {"relaxed": 20.8, "with the host's atoms left on their sites": 20.6, "relaxed, with spin–orbit coupling": 21.3}, "the relaxed defect, in r²SCAN": {"nearest atoms' distances from it, Å (and those of their sites in the perfect crystal)": ["12 Mo at 2.77 (2.73)"], "largest move of a host atom, Å": 0.04, "swelling of the crystal at a fixed number of sites, Å³, from the stress": 6.8, "Bader charge, e": -0.19, "host atoms' median Bader charges, e": {"Si": -0.62, "Mo": 0.2}}, "search": {"starts": 1}}, {"defect": "W on the Mo site", "the added resistivity in the dilute limit, in µΩ·cm per at.%, as a mean over directions": {"r²SCAN": 0.126, "PBEsol": 0.116, "RPBE": 0.129, "LAK": 0.168}, "the methods' range, as % of their mean": 39, "that resistivity from the small cell, in r²SCAN": {"relaxed": 0.117, "with the host's atoms left on their sites": 0.087, "relaxed, with spin–orbit coupling": 0.164}, "the relaxed defect, in r²SCAN": {"nearest atoms' distances from it, Å (and those of their sites in the perfect crystal)": ["2 Mo at 2.46 (2.44)", "4 Si at 2.73 (2.73)", "8 Mo at 2.99 (2.99)"], "largest move of a host atom, Å": 0.02, "swelling of the crystal at a fixed number of sites, Å³, from the stress": 0.4, "Bader charge, e": 0.09, "host atoms' median Bader charges, e": {"Si": -0.61, "Mo": 0.2}}, "search": {"starts": 1}, "doubts": ["Some of these results are doubtful; see the notes after them."], "notes_on_the_results": {"doubts": ["Spin–orbit coupling, which these values lack, raises the small cell's by 40%."]}}], "where it sits": {"about": "Each place's energy over the lowest one's, in eV, with any host atom that it replaces returned to the crystal. Vibrations are left out, and this doesn't say how much dissolves. The energies depend on the host's chemical potentials, and are given at the two outer bounds, where one of its own point defects costs nothing. A compound that forms a second phase first can stop an eV or more short of either. A functional is left out if those defects lack it, or if in it they would form by themselves. A place that is lowest at both bounds is lowest at any composition, and otherwise these don't settle it.", "at the bound that is rich in Mo": {"on the Si site": {"r²SCAN": 0.0, "PBEsol": 0.0, "RPBE": 0.0}, "on the Mo site": {"r²SCAN": 0.38, "PBEsol": 0.37, "RPBE": 0.37}}, "at the bound that is rich in Si": {"on the Si site": {"r²SCAN": 3.52, "PBEsol": 3.36, "RPBE": 3.1}, "on the Mo site": {"r²SCAN": 0.0, "PBEsol": 0.0, "RPBE": 0.0}}, "halfway between those": {"on the Si site": {"r²SCAN": 1.57, "PBEsol": 1.5, "RPBE": 1.36}, "on the Mo site": {"r²SCAN": 0.0, "PBEsol": 0.0, "RPBE": 0.0}}}, "series": ["The resistivity of W in place of an atom in conductors for wiring", "The resistivity of foreign atoms on the Si site of Mo3Si", "The resistivity of foreign atoms on the Mo site of Mo3Si"], "structures, in r²SCAN": {"crystal": {"primitive vectors, Å": [[4.8844, 0.0, 0.0], [0.0, 4.8844, 0.0], [0.0, 0.0, 4.8844]], "atoms, Å": ["Si 0 0 0", "Si 2.4422 2.4422 2.4422", "Mo 2.4422 0 3.6633", "Mo 2.4422 0 1.2211", "Mo 0 1.2211 2.4422", "Mo 0 3.6633 2.4422", "Mo 1.2211 2.4422 0", "Mo 3.6633 2.4422 0"], "supercell, in primitive vectors": [[3, 0, 0], [0, 3, 0], [0, 0, 3]]}, "W on the Si site": {"place in the crystal, Å": [0.0, 0.0, 0.0], "nearest atoms, from there": ["W 0 0 0", "Mo 2.479 0 1.232", "Mo 0 1.232 2.479", "Mo 1.232 2.479 0", "Mo 2.479 0 -1.232", "Mo 0 1.232 -2.479", "Mo 0 -1.232 2.479", "Mo 1.232 -2.479 0", "Mo 0 -1.232 -2.479", "Mo -2.479 0 1.232", "Mo -1.232 2.479 0", "Mo -2.479 0 -1.232", "Mo -1.232 -2.479 0", "Si 2.447 2.447 2.447", "Si 2.447 2.447 -2.447", "Si 2.447 -2.447 2.447", "Si 2.447 -2.447 -2.447", "Si -2.447 2.447 2.447", "Si -2.447 2.447 -2.447", "Si -2.447 -2.447 2.447", "Si -2.447 -2.447 -2.447"]}, "W on the Mo site": {"place in the crystal, Å": [2.442, 0.0, 3.663], "nearest atoms, from there": ["W 0 0 0", "Mo 0 0 -2.458", "Mo 0 0 2.458", "Si 0 2.438 -1.223", "Si -2.438 0 1.223", "Si 0 -2.438 -1.223", "Si 2.438 0 1.223", "Mo -2.439 1.221 -1.219", "Mo -1.221 2.439 1.219", "Mo 1.221 2.439 1.219", "Mo -2.439 -1.221 -1.219", "Mo -1.221 -2.439 1.219", "Mo 1.221 -2.439 1.219", "Mo 2.439 1.221 -1.219", "Mo 2.439 -1.221 -1.219", "Si -2.444 0 -3.663", "Si 0 2.444 3.663", "Si 0 -2.444 3.663", "Si 2.444 0 -3.663"]}}, "run_times": ["r²SCAN relaxation of the perfect crystal in our DFT code (8 atoms): 7 s on 8 vCPUs (AMD EPYC).", "r²SCAN relaxations from several starts, without symmetry, in our DFT code, 2 runs (64 atoms): 538 to 579 s each on 16 vCPUs (Intel Xeon 6975P-C).", "r²SCAN search for lower electronic states in our DFT code, 2 runs (64 atoms): 280 to 374 s each on 16 vCPUs (AMD EPYC, Intel Xeon 6975P-C).", "PBEsol stresses of the perfect crystal, for its volume, in our DFT code (8 atoms): 12 s on 8 vCPUs (AMD EPYC).", "PBEsol search for lower electronic states in our DFT code, 2 runs (64 atoms): 264 to 339 s each on 16 vCPUs (Intel Xeon, Intel Xeon 6975P-C).", "RPBE stresses of the perfect crystal, for its volume, in our DFT code (8 atoms): 12 s on 8 vCPUs (AMD EPYC).", "RPBE search for lower electronic states in our DFT code, 2 runs (64 atoms): 164 to 226 s each on 16 vCPUs (AMD EPYC, Intel Xeon 6975P-C).", "r²SCAN relaxation in our DFT code, 2 runs (216 atoms): 261 to 408 s each on 16 vCPUs (Intel Xeon 6975P-C).", "r²SCAN residual resistivity in our DFT code, 6 runs (64 to 216 atoms): 89 to 1,018 s each on 16 vCPUs (AMD EPYC, AMD EPYC 9755, Intel Xeon, Intel Xeon 6975P-C, Intel Xeon Platinum 8488C).", "PBEsol residual resistivity in our DFT code, 2 runs (216 atoms): 493 to 835 s each on 16 vCPUs (Intel Xeon, Intel Xeon Platinum 8488C).", "RPBE residual resistivity in our DFT code, 2 runs (216 atoms): 1,024 to 1,038 s each on 16 vCPUs (Intel Xeon).", "LAK stresses of the perfect crystal, for its volume, in our DFT code (8 atoms): 23 s on 8 vCPUs (AMD EPYC).", "LAK residual resistivity in our DFT code, 2 runs (216 atoms): 612 to 1,012 s each on 16 vCPUs (AMD EPYC 9755, Intel Xeon 6975P-C).", "r²SCAN+SOC residual resistivity in our DFT code, 2 runs (64 atoms): 862 to 926 s each on 16 vCPUs (Intel Xeon).", "r²SCAN single point on the perfect supercell in our DFT code, 2 runs (64 to 216 atoms): 10 to 45 s each on 16 vCPUs (AMD EPYC).", "PBEsol single point on the perfect supercell in our DFT code (216 atoms): 26 s on 16 vCPUs (AMD EPYC).", "RPBE single point on the perfect supercell in our DFT code (216 atoms): 36 s on 16 vCPUs (AMD EPYC).", "r²SCAN stresses of the perfect crystal, for its volume, in our DFT code (8 atoms): 22 s on 8 vCPUs (AMD EPYC)."]}